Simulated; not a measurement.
{"formula": "Mg3In", "space_group": "P6_3/mmc", "property": "surface energy and work function", "of": {"face": "(1 0 -1 0)", "termination": "MgIn, with 2 Mg at 0.91 Å beneath it as cut"}, "method": {"name": "r²SCAN on a slab", "program": "dft", "known_error": "In our r²SCAN tests, work functions were 0.2 eV too low on average and up to 0.7 (37 faces of 16 crystals), and five elements' mean surface energies within 21% of measurement; compounds' are untested."}, "notes": ["The surface stress is rough: in our test on one face of a metal, it went from 0.8 to 1.9 N/m with the mesh and the thickness.", "The cut breaks 24.6 Mg–In (3.15 to 3.16 Å) and 12.3 Mg–Mg (3.14 Å) bonds per nm², for the two new faces together.", "The slab is bare and stoichiometric. A learned potential (PET-OMat) chose its cut and starting positions, from which r²SCAN relaxed it. A reconstruction may have been missed, and no other thickness was tried."], "values": {"surface_energy_J_per_m2": 0.61, "work_function_eV": 3.91, "tensile_surface_stress_averaged_over_directions_N_per_m": 1.2, "outer_atoms_move_out_from_slab_middle_A": {"Mg": -0.04, "In": -0.08}}, "structure": {"cell": {"a": 6.3, "c": 5.172}, "sites": [["Mg", "6h", 0.8329, 0.6658, 0.25], ["In", "2c", "1/3", "2/3", 0.25]], "relaxed_in": "r²SCAN", "starting_structure": "a calculated one from the Materials Project", "slab": {"atoms": 24, "thickness_A": 16.4, "surface_cell": {"a": 5.17, "b": 6.3, "gamma": 90.0}}}, "ground_state": {"method": "r²SCAN", "program": "dft", "energy_above_hull_meV_per_atom": 0, "magnetic_order": "none"}, "notes_on_the_results": {"notes": ["Another cut of this face gives 0.63 J/m²."]}, "run_times": {"this_property": ["The learned potential PET-OMat, first guess at the structure, which DFT may not use (8 atoms): 7 s on 4 vCPUs (AMD EPYC).", "The learned potential PET-OMat, screening and relaxations of candidate slabs, 3 runs (at most 112 atoms): from 39 s (1 face) to 2.1 min (12 faces) on 16 vCPUs (Intel Xeon), summing to 3.5 min.", "r²SCAN relaxation in a fixed cell, 5 runs (24 atoms, cell with vacuum): from 13 s to 23 s (both of those: 36 k-points, 4 steps) on 16 vCPUs (AMD EPYC), summing to 94 s.", "r²SCAN single point, 5 runs (24 atoms, cell with vacuum): from 11 s to 26 s (both of those: 81 k-points) on 16 vCPUs (AMD EPYC), summing to 99 s.", "r²SCAN single point, 3 runs (8 atoms): from 17 s (1,053 k-points) to 52 s (1,188 k-points) on 4 vCPUs (AMD EPYC), summing to 1.8 min.", "Together these used 1.9 vCPU-hours.", "These runs were for 5 cuts of its faces together."]}}